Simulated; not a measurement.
{"formula": "K2PaF7", "space_group": "C2/c", "property": "spin–orbit splittings at the band edges", "method": {"name": "r²SCAN with spin–orbit coupling", "program": "dft", "known_error": "In our tests on 11 semiconductors with no atom heavier than tellurium, r²SCAN's split-off energies were typically 5% under the measured ones (in Carrier and Wei, arXiv:cond-mat/0403409), while its gaps are usually too narrow, and its spin splittings have had only one test against measurement (Sakano et al., arXiv:1205.3005)."}, "notes": ["The bands, and so the gap, were made self-consistent with spin–orbit coupling, with no atom moved.", "The crystal has an inversion, which with time reversal keeps every level twofold, so no band's spins are split.", "Coordinates of k are in the reciprocal axes of the conventional cell.", "The remaining notes are on the crystal's structure and ground state.", "Few compounds of Pa have been made, so a missing competing phase is likelier than usual.", "Where empty 5f levels set the gap, that in r²SCAN can be far narrower than a hybrid functional's, and we haven't tested it against measurement.", "With spin–orbit coupling a gap in r²SCAN is usually too narrow, so it needn't be nearer the real one than the gap without."], "values": {"r²SCAN_gap_without_the_coupling_eV": 4.63, "r²SCAN_gap_with_the_coupling_eV": 4.31, "valence_top_at": "near k = (1.12, 0, −0.15)", "conduction_bottom_at": "near k = (0.04, 0.29, 0)", "valence_spin_splitting_meV": 0, "valence_spin_splitting_coefficient_α_eV_Å": 0, "conduction_spin_splitting_meV": 0, "conduction_spin_splitting_coefficient_α_eV_Å": 0}, "structure": {"cell": {"a": 13.697, "b": 6.71, "c": 8.14, "beta": 125.32}, "sites": [["K", "8f", 0.1758, 0.008, 0.2479], ["Pa", "4e", 0, 0.5243, 0.25], ["F", "4e", 0, 0.8516, 0.25], ["F", "8f", 0.0766, 0.3647, 0.068], ["F", "8f", 0.1142, 0.2768, 0.4342], ["F", "8f", 0.1783, 0.3828, 0.8539]], "relaxed_in": "r²SCAN", "starting_structure": "a measured one from the Crystallography Open Database"}, "ground_state": {"method": "r²SCAN", "program": "dft", "energy_above_hull_meV_per_atom": 0, "magnetic_order": "none"}, "notes_on_the_results": {"notes": ["Without the coupling, neither edge is a threefold level that lies clear of the other bands, so no split-off energy is given."]}, "run_times": {"this_property": ["r²SCAN+SOC single point with band energies (20 atoms, 36 k-points, with a search for the band edges over many further k-points): 7.0 min on 16 vCPUs (AMD EPYC)."]}}